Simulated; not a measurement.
{"formula": "Mn3S4", "space_group": "P-1", "property": "electric field gradients and quadrupole couplings", "method": {"name": "r²SCAN", "program": "dft", "known_error": "In our tests on 74 crystals, none a known magnet or with a U, 83 quadrupole couplings lay typically 10% from the measured ones, but small ones can be far off, and in four salts with nearly degenerate d orbitals Fe's Mössbauer splittings were mostly 1.6 to 3 times too large."}, "notes": ["The gradients are for atoms at rest. Vzz is the tensor's principal value of largest size. A coupling is the size of eQVzz/h, for the isotope's tabulated quadrupole moment Q (Stone, IAEA, INDC(NDS)-0833, 2021). A site's number counts its element's sites in the structure's order.", "The gradients are those of the magnetic state, whose order, uneven filling of the orbitals or slight distortion can give a site a gradient or an asymmetry that the structure's symmetry forbids. Where it makes a site's atoms differ, the largest is given. An NQR line leaves out the hyperfine field of that order, which would split it.", "The remaining notes are on the crystal's structure and ground state.", "r²SCAN can choose the wrong magnetic order, or give one to a crystal that really has none."], "caution": "Some of these results are doubtful; see the notes after them.", "structure": {"cell": {"a": 3.691, "b": 6.065, "c": 6.495, "alpha": 64.99, "beta": 76.34, "gamma": 83.9}, "sites": [["Mn", "1a", 0, 0, 0], ["Mn", "2i", 0.3117, 0.2893, 0.4636], ["S", "2i", 0.1131, 0.4489, 0.7448], ["S", "2i", 0.3915, 0.0335, 0.2641]], "relaxed_in": "r²SCAN", "starting_structure": "a calculated one from the Alexandria database"}, "values": {"sites": {"Mn1": {"Vzz_1e21_V_per_m2": 2.05, "asymmetry": 0.93, "Vzz_axis": "towards a neighbouring S", "isotope": "55Mn", "quadrupole_coupling_size_MHz": 16.3, "highest_NQR_line_MHz": 4.37}, "Mn2": {"Vzz_1e21_V_per_m2": 1.39, "asymmetry": 0.73, "Vzz_axis": "towards a neighbouring S", "isotope": "55Mn", "quadrupole_coupling_size_MHz": 11.1, "highest_NQR_line_MHz": 3.07}, "S1": {"Vzz_1e21_V_per_m2": -2.54, "asymmetry": 0.59, "isotope": "33S", "quadrupole_coupling_size_MHz": 4.26, "highest_NQR_line_MHz": 2.25}, "S2": {"Vzz_1e21_V_per_m2": -4.49, "asymmetry": 0.59, "isotope": "33S", "quadrupole_coupling_size_MHz": 7.54, "highest_NQR_line_MHz": 3.98}}}, "ground_state": {"method": "r²SCAN", "program": "dft", "energy_above_hull_meV_per_atom": 21, "magnetic_order": "antiferromagnetic"}, "notes_on_the_results": {"notes": ["By Löwdin's projections, Mn1's d orbitals hold 5.35 electrons, and dxy + dx²−y² − (dxz + dyz)/2 − dz² is +0.06, with z along the axis of Vzz; Mn2's d orbitals hold 5.37 electrons, and dxy + dx²−y² − (dxz + dyz)/2 − dz² is −0.16, with z along the axis of Vzz. These counts move charge from anions to cations, so they compare only between sites with like neighbours, and to about 0.03 electron. A positive imbalance makes Vzz more positive, but uneven p orbitals, which aren't counted, often outweigh it.", "Where the asymmetry is near 1, Vzz's sign and axis say little.", "The remaining notes are on the crystal's structure and ground state.", "The crystal's relaxation began in space group C2/m with 7 atoms in the primitive cell, and didn't keep that symmetry.", "Against the structure on which the magnetic orders were first compared, the lowest one's relaxation strains the crystal by up to 8.9% and shifts atoms by up to 0.16 Å.", "Calculated moments can open a gap as narrow as this crystal's in one that is really a metal, as r²SCAN's do in TaSe₂, though a real gap may also be wider."]}, "run_times": {"this_property": ["r²SCAN single point with electric field gradients (14 atoms, 384 k-points, spin-polarised): 37 s on 16 vCPUs (AMD EPYC).", "r²SCAN single point (14 atoms, 384 k-points, spin-polarised): 57 s on 16 vCPUs (AMD EPYC).", "Together these used 25 vCPU-minutes."]}}